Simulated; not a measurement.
{"formula": "Cs5IF4", "space_group": "C2/m", "property": "band gap", "method": {"name": "HSE06, without phonons or spin–orbit coupling, but for the values that name the coupling", "program": "dft"}, "notes": ["The change that spin–orbit coupling makes to the gap is from HSE06 made self-consistent with it.", "Coordinates of k are in the reciprocal axes of the conventional cell."], "values": {"band_gap_eV": 4.49, "gap_type": "indirect, but nearly direct", "valence_top_at": "zone-boundary point k = (1, 0, −0.5)", "conduction_bottom_at": "Γ", "least_direct_gap_eV": 4.5, "least_direct_gap_at": "Γ", "band_gap_with_spin_orbit_eV": 4.37, "gap_type_with_spin_orbit": "direct, or nearly so", "least_direct_gap_with_spin_orbit_eV": 4.37}, "structure": {"cell": {"a": 13.311, "b": 4.364, "c": 12.476, "beta": 117.7}, "sites": [["Cs", "2a", 0, 0, 0], ["Cs", "4i", 0.2041, 0, 0.8388], ["Cs", "4i", 0.3814, 0, 0.6668], ["I", "2c", 0, 0, 0.5], ["F", "4i", 0.1879, 0, 0.2357], ["F", "4i", 0.4074, 0, 0.0943]], "relaxed_in": "r²SCAN+rVV10", "starting_structure": "a calculated one from the Alexandria database"}, "ground_state": {"method": "r²SCAN+rVV10", "program": "dft", "energy_above_hull_meV_per_atom": 60, "band_gap_eV": 3.91, "band_gap_with_spin_orbit_eV": 3.8, "magnetic_order": "none"}, "notes_on_the_results": {"on_the_method": {"known_error": "In our tests on ten ionic halides to which it gave 4 to 6 eV, HSE06 was 1.1 to 2.6 eV narrower than the measured band gap."}}, "run_times": {"this_property": ["HSE06 single point with band energies, 2 runs (10 atoms, 25 k-points): 14 s (bands at 3 k-points) and 28 s (bands at 1 k-point) on 16 vCPUs (Intel Xeon).", "HSE06+SOC single point with band energies (10 atoms, 25 k-points, bands at 1 k-point): 98 s on 16 vCPUs (Intel Xeon).", "Together these used 37 vCPU-minutes."]}}